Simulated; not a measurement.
{"formula": "TmHIBr", "space_group": "R3m", "property": "refractive index and optical absorption", "method": {"name": "r²SCAN+rVV10 by independent particles, moved to HSE06's gap, without excitons, local fields, phonons or spin–orbit coupling", "program": "our DFT code", "known_error": "We have no test with 4f electrons held in the core, and in our tests on 54 other crystals with direct gaps over 1.2 eV, it missed the refractive index measured below the gap by 3% on average."}, "notes": ["Local fields would lower the index and the absorption most for light polarised perpendicular to its layers. In our tests on four layered semiconductors, that index less the one within the layers was 0.2 to 0.6 too high, so a large birefringence may be half the real one, and a small one many times too small or of the wrong sign. If p, d or f levels of I form a band edge, spin–orbit coupling mixes them, which can brighten a weak or forbidden transition, though not one that parity forbids, and can shrink the spread between polarisations. The 4f electrons of Tm are held in the core, so every transition from or to them is missing, and the real crystal can absorb light below these onsets.", "The onsets rest on HSE06's gap, which is too narrow in such halides, and leave out excitons, which lower a real edge and so take back part of that error. In our tests on five, that gap lay from 1.5 eV under the measured edge of absorption to 0.3 above it.", "Coordinates of k are in the reciprocal axes of the conventional cell.", "The remaining notes are on the crystal's structure and ground state.", "Tm is calculated as trivalent, with its 4f electrons held in the core, so their moment and levels are left out. Its PAW file is pslibrary's, regenerated with an added f projector that was set by agreement with VASP.", "Tm's empty 4f level may really lie below the conduction band, and narrow the gap.", "The gap in r²SCAN+rVV10 is usually too narrow, unless a real 4f level lies inside it.", "With spin–orbit coupling a gap in r²SCAN+rVV10 is usually too narrow, so it needn't be nearer the real one than the gap without.", "The ground state's values with spin–orbit coupling are our DFT code's without it, plus the changes that VASP finds in r²SCAN, since our DFT code can't add it with our PAW files that hold 4f electrons in the core."], "caution": "Some of these results are doubtful; see the notes after them.", "structure": {"cell": {"a": 3.835, "c": 21.971}, "sites": [["Tm", "3a", 0, 0, 0], ["H", "3a", 0, 0, 0.3319], ["I", "3a", 0, 0, 0.5704], ["Br", "3a", 0, 0, 0.7509]], "relaxed_in": "r²SCAN+rVV10", "starting_structure": "a calculated one from the Alexandria database"}, "values": {"refractive_index_at_long_wavelengths": 2.22, "electronic_permittivity": 4.94, "refractive_index_at_589_nm": 2.31, "refractive_index_at_589_nm_by_polarisation": {"across c": 2.33, "along c": 2.26}, "birefringence_at_long_wavelengths": 0.053, "birefringence_at_589_nm": 0.068, "abbe_number": 20, "onset_of_direct_absorption_at_1_per_μm_eV": 4.37, "onset_above_band_gap_eV": 0.28, "onset_of_direct_absorption_at_10_per_μm_eV": 4.47, "direct_absorption_at_589_nm_per_μm": 0, "efficiency_of_an_ideal_solar_cell_0.5_μm_thick_by_direct_absorption_percent": 0.0}, "ground_state": {"method": "r²SCAN+rVV10", "program": "our DFT code", "energy_above_hull_meV_per_atom": 9, "magnetic_order_without_4f_moments": "none"}, "notes_on_the_results": {"notes": ["Every transition is moved up by 0.46 eV, which makes the least direct gap 4.30 eV, as in HSE06. The band gap in HSE06 is 4.09 eV, and without phonons nothing is absorbed between the two.", "The transition across r²SCAN+rVV10's least direct gap, at a point near k = (0.02, 0.01, 1.5), is weak: its Kane energy 2|p|²/m is 0.56 eV, as a mean over polarisations (0.83 across c and 0.00 along c). The first transition at that point whose mean Kane energy is 1 eV or more lies 0.10 eV higher.", "Some polarisation reaches 1 per μm at 4.35 eV, and at 4.45 eV all of them do, a spread of 0.09 eV. By axis, it is first reached at 4.35 eV across c and 4.45 eV along c.", "Up to 11 eV, the mean ε₂, smoothed by 0.1 eV, has peaks of 9.8 at 6.6 eV and 9.8 at 7.3 eV.", "Spin–orbit coupling, which is left out, narrows the least direct gap by an estimated 0.28 eV, and may move the onsets by as much.", "The remaining notes are on the crystal's structure and ground state.", "The ground state's band edges weren't searched for again with spin–orbit coupling, so its gap with that may be too wide."]}, "run_times": {"this_property": ["Our DFT code, HSE06 single point with band energies (4 atoms, 50 k-points, bands at 4 k-points): 19 s on 16 vCPUs (Intel Xeon).", "Our DFT code, r²SCAN+rVV10 single point with independent-particle optics (4 atoms, 242 k-points, 121-point k-mesh for the optics, 42 bands, k·p interpolation between the k-points): 22 s on 4 vCPUs (Intel Xeon).", "Our DFT code, r²SCAN+rVV10 single point with independent-particle optics (4 atoms, 242 k-points, 1 k-point for the optics, 15 empty bands): 18 s on 4 vCPUs (Intel Xeon).", "Together these used 7.7 vCPU-minutes."]}}